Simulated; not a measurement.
{"formula": "Sr7Ca5", "space_group": "Cmmm", "property": "orbital make-up of the electronic states", "method": {"name": "r²SCAN, with Löwdin's projections of the states", "program": "our DFT code", "known_error": "In our tests on 61 crystals, our DFT code and VASP agreed within 0.05 eV on a centre and 1 point on a share nine times in ten, but another choice of orbitals often changes a share by 10 to 60% of itself, and typically moves a centre by 0.1 eV, or by 0.3 for an early metal's d and 0.7 for a metal's p."}, "notes": ["Our DFT code projects the states on free atoms' orbitals, made orthogonal by Löwdin's method, and our own script averages over energy, so counts and shares are approximate."], "caution": "The crystal's structure or ground state is in some doubt; see the notes after the results.", "structure": {"cell": {"a": 9.239, "b": 28.424, "c": 4.59}, "sites": [["Sr", "2a", 0, 0, 0], ["Sr", "4i", 0, 0.1713, 0], ["Sr", "8q", 0.2359, 0.4132, 0.5], ["Ca", "2b", 0.5, 0, 0], ["Ca", "4f", 0.25, 0.25, 0.5], ["Ca", "4i", 0, 0.3244, 0]], "relaxed_in": "r²SCAN", "starting_structure": "a calculated one from the Alexandria database"}, "values": {"shares_at_the_fermi_level_percent": null}, "ground_state": {"method": "r²SCAN", "program": "our DFT code", "energy_above_hull_meV_per_atom": 10, "magnetic_order": "none"}, "notes_on_the_results": {"notes": ["This analysis names no shell of its elements.", "A run for this analysis departs from the ground state's: the energy differs by over 25 meV per atom. So one of the two isn't converged, or they are in different states. For that reason its figures, which follow, don't count as the crystal's values. States at the Fermi level, per eV and per atom of each element: Sr 4d 0.348 and Ca 3d 0.259. So the states there are 49% Sr 4d, 26% Ca 3d and 25% in other orbitals. The d shells of Sr and Ca are wide enough to take in part of their neighbours' states, so their shares can be too high. All the states, of both spins, per eV and atom: 0.413 at the Fermi level. Below it they average 0.986 over 0.3 eV and 0.815 over 1.5 eV, and above it 1.921 and 1.621. Averaged over about 0.1 eV, the curve that gives those means has 1.565 at its own Fermi level, so the figures at the Fermi level depend much on how the states are smeared and sampled. Within 1.5 eV of the Fermi level, and averaged over about 0.1 eV, that density is highest (2.01) at the upper end of that range. It is lowest (0.60) at −1.30 eV.", "The remaining notes are on the crystal's structure and ground state.", "The crystal's relaxation moved far from the starting structure.", "No moments are counted, by the atomic spheres and the net moment, but the run that gives the ground state's energy is spin-polarised, which the real crystal may not be. Its spin density's absolute value adds up to 0.43 μB per atom. Other results here may be for a state without spin."]}, "run_times": {"this_property": ["Our DFT code, r²SCAN single point with density of states, 2 runs (12 atoms, 896-point k-mesh for the density of states, spin-polarised): 6.2 min (128 k-points) and 10 min (432 k-points) on 16 vCPUs (AMD EPYC)."]}}